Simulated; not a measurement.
{"formula": "K3NbO3S", "space_group": "P2_1/m", "property": "effective masses", "method": {"name": "r²SCAN without spin–orbit coupling or phonons, as the bare bands' conductivity masses, averaged over each edge's carriers at 300 K", "program": "The DFT code and BoltzTraP2 26.3.1", "known_error": "We have no test on bands as narrow as its holes', whose masses depend strongly on the functional, and whose real carriers often hop as small polarons, while in our tests the electrons' masses of 12 semiconductors were 8% off HSE06's."}, "notes": ["A carrier's mass is the harmonic mean over directions.", "The distance to the next band is the least at one k-point, among the states within 0.1 eV of the edge.", "A density-of-states mass gives the effective density of states at 300 K, and can lie under the conductivity mass where a band isn't parabolic.", "Values are capped at 50 mₑ. A heavier mass is only rough, and the interpolation's noise can make it far too light.", "Coordinates of k are in the reciprocal axes of the conventional cell.", "The remaining notes are on the crystal's structure and ground state.", "In a wide-gap oxide of Ti, V, Nb, Ta, Mo or W, the gap in r²SCAN is typically 0 to 15% below the measured edge of absorption, by our tests."], "structure": {"cell": {"a": 6.815, "b": 6.115, "c": 8.883, "beta": 103.95}, "sites": [["K", "2e", 0.191, 0.25, 0.033], ["K", "2e", 0.2548, 0.25, 0.4955], ["K", "2e", 0.7322, 0.25, 0.2185], ["Nb", "2e", 0.7887, 0.25, 0.7096], ["O", "2e", 0.6748, 0.25, 0.5011], ["O", "4f", 0.0526, 0.5081, 0.2369], ["S", "2e", 0.5334, 0.25, 0.8483]], "relaxed_in": "r²SCAN", "starting_structure": "a calculated one from the Open Quantum Materials Database"}, "values": {"electron_mass_mₑ": 0.61, "electron_masses_by_direction_mₑ": {"along b": 0.54, "at 2° from a": 0.62, "at 2° from the normal to the ab plane": 0.71}, "electron_density_of_states_mass_mₑ": 0.61, "effective_density_of_conduction_states_at_300_K_per_cm3": 1.2e+19, "conduction_bottom_at": "Γ", "distance_to_the_next_conduction_band_eV": 0.41, "hole_mass_mₑ": 13, "hole_masses_by_direction_mₑ": {"along b": 6.5, "along a": 16, "normal to the ab plane": "over 50"}, "hole_density_of_states_mass_mₑ": 11, "effective_density_of_valence_states_at_300_K_per_cm3": 8.7e+20, "valence_top_at": "zone-boundary point k = (0.5, 0, 0)", "distance_to_the_next_valence_band_eV": 0.0}, "ground_state": {"method": "r²SCAN", "program": "dft", "energy_above_hull_meV_per_atom": 20, "magnetic_order": "none"}, "notes_on_the_results": {"notes": ["Holes, whose edge lies at the zone-boundary point k = (0.5, 0, 0): 6.45 mₑ along b, 16.2 along a and 91 normal to the ab plane, with a harmonic mean of 13.2. Their density-of-states mass, with all bands and valleys, is 10.6 mₑ. At the edge's own wavevector, the next band lies 0.30 eV lower. Among the states within 0.1 eV of the edge, that vertical distance falls to zero."]}, "run_times": {"this_property": ["r²SCAN single point with band energies, 5 runs (16 atoms, 30 k-points): from 8 s (bands at 53 k-points) to 19 s (bands at 320 k-points) on 16 vCPUs (AMD EPYC), summing to 66 s.", "BoltzTraP2, band interpolation and Boltzmann transport (16 atoms, 5 bands, 349 irreducible k-points): 5 s on 4 vCPUs (AMD EPYC).", "Together these used 18 vCPU-minutes."]}}